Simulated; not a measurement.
{"formula": "CaY2Ni9", "space_group": "R-3m", "property": "magnetic ground state among collinear orders", "method": {"name": "r²SCAN", "program": "dft", "known_error": "On metals of V to Ni other than oxides and halides in our tests, it told rightly whether a magnet has a net moment or is an antiferromagnet in 82 of 96, made strong magnets' net moments 14% too large on average, and gave moments to 13 of 22 that have no magnetic order. Its competing phases and elements may have used any of our builds. Put on one zero, their energies agreed within 0.13 meV per atom in nine of ten, but about one magnetic run in fifty ended in another state."}, "notes": ["The moments are spins alone, and a site's is that within a sphere whose radius is about 0.4 of its atom's shortest bond.", "A label such as Ni1 counts that element's sites, in the structure's order.", "Moments that are too large can reverse the polarisation's sign, as they do in iron.", "In our tests r²SCAN made most magnetic metals' net moments too large, a few by over half. A weak moment can be several times too large, and even a large one may not be real."], "caution": "Some of these results are doubtful; see the notes after them.", "values": {"magnetic_order": "ferromagnetic", "kind_of_order_is_decided_in_this_method": true, "net_moment_μB_per_formula_unit": 2.31, "magnetisation_T": 0.16, "site_moments_μB": {"Ca": -0.04, "Y": -0.07, "Ni1": 0.16, "Ni2": 0.47, "Ni3": 0.33}, "spin_polarisation_at_fermi_level_percent": -36, "list_of_orders": [{"order": "parallel spins", "energy_meV_per_magnetic_atom": 0}, {"order": "spins opposed in none of the Ni2–Ni3 pairs at 2.44 Å, none of the Ni3–Ni3 pairs at 3.91 Å and all at 4.34 Å (0.3 μB on only 8/9 of the Ni)", "energy_meV_per_magnetic_atom": 4.6}, {"order": "spins opposed in all of the Ni2–Ni3 pairs at 2.44 Å, all of the Ni3–Ni3 pairs at 3.91 Å and none at 4.34 Å (0.2 μB on only 7/9 of the Ni)", "energy_meV_per_magnetic_atom": 15.7}]}, "structure": {"cell": {"a": 4.949, "c": 24.018}, "sites": [["Ca", "3a", 0, 0, 0], ["Y", "6c", 0, 0, 0.138], ["Ni", "3b", 0, 0, 0.5], ["Ni", "6c", 0, 0, 0.3328], ["Ni", "18h", 0.1663, 0.8337, 0.2519]], "relaxed_in": "r²SCAN", "starting_structure": "a calculated one from the Open Quantum Materials Database"}, "ground_state": {"method": "r²SCAN", "program": "dft", "energy_above_hull_meV_per_atom": 22}, "notes_on_the_results": {"notes": ["By their coarse meshes of k-points, the list's energies can be several meV off.", "The polarisation is averaged over about 0.1 eV, and is negative since it favours the minority spin.", "Another structure of this formula, one built by analogy with a form of Pr₂MgNi₉, in space group R3m, lies 16 meV per atom below the crystal.", "DFT often gives a metal weak moments that the real one lacks, so this one's may not be real.", "This is the lowest state found from 15 collinear starts. The list's distances and energies, per magnetic atom, are from rougher runs with fewer k-points, on the structure relaxed from parallel spins. With the two compared states relaxed and with the full k-points, the best other state lies 4.4 meV per magnetic atom higher. The list leaves out further states, from +18.3 up. The atoms that count as magnetic here are 8/9 of the Ni."]}}